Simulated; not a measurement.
{"material": "amorphous SiO₂/largely crystalline HfO₂ with an oxide layer of 75% Ge and 25% Gd", "family": "dipole layers between amorphous silica and largely crystalline hafnia", "design": {"dopant": "Gd", "codopant": "Ge", "share": 75}, "added_cations_1e14_per_cm2": {"Gd": 1.81, "Ge": 5.44}, "method": "Learned potentials made this structure. NEP89 quenched the two films, and PET-MAD relaxed them, and then, with every mass set to 25 u, melted the middle of the stack at 5000 K, held it at 3200 K for 4.5 ps, cooled it to 1400 K in 9 ps and then to 100 K, and relaxed it. r²SCAN in VASP at 420 eV (PAW, Γ point, dipole correction) then relaxed it for up to 12 steps, towards 0.12 eV/Å. Atoms tagged 0 stayed where the potentials put them, and those tagged 2 moved as one body. A threshold shift is the vacuum step of a blank, which is the same stack with a layer of HfO₂, less this stack's. The learned potential is poor for open 4f shells, so it melted Y in place of Gd, and only the DFT relaxation tells the two apart. There Gd is trivalent, with its 4f electrons held in the core, so their levels are left out of the gap. Our DFT code has no PAW file of Eu, Gd or Yb with 4f in the core, so VASP calculated these cells. The undoped ones are our DFT code's.", "check_against_measurements": "This method missed its check: for six elements, differences between mean shifts were 0.32 V off, where 0.25 was allowed and predicting no change gives 0.44. That supports a large change's direction, and not its size. The other quantities are unchecked. Measured with Gd alone, in other stacks: about −0.35 V from a cap of unknown dose, though +0.11 V without the gate's silicon overlayer (Caraveo-Frescas et al., Applied Physics Letters, 2012). No measured shift was compared for Ge.", "limits": "There is no silicon channel, gate metal or fixed charge, and the layer was put at the interface by hand. The potentials have no explicit long-range electrostatics. PET-MAD's energies favour large dipoles more than r²SCAN's do, so it probably exaggerates differences between layers. The slab's free faces can set its gap. The melt's height is fixed by an assumed volume for each oxide, which the added thickness mostly repeats.", "note": "This is one small glass. Its step scatters from glass to glass by 0.6 to 1.2 V, depending on the layer, so only the mean of many is a prediction. A state's shares are of its weight inside VASP's PAW spheres, and another division would give other shares.", "zero_of_the_shifts": "The blank only adds HfO₂ to HfO₂, which should shift nothing, yet its vacuum step lies 0.26 ± 0.05 V from that of the stack with no layer, for an unknown cause. So the zero of these shifts is unsure by about that much, and those from the blank were mostly more negative than the measured ones. This layer's mean shift is negative from the blank and positive from the stack with no layer, so the calculation doesn't show which way it moves a threshold.", "threshold_shift_of_all_cells_V": {"mean": -0.176, "standard_error": 0.08, "cells": 125, "mean_from_the_stack_with_no_layer": 0.092}, "r2SCAN": {"vacuum_step_hafnia_less_silica_eV": -1.08, "slab_gap_eV": 4.099, "highest_filled_state_shares": {"O": 0.95, "Si": 0.0, "Hf": 0.0, "Gd": 0.01, "Ge": 0.03}, "lowest_empty_state_shares": {"O": 0.21, "Si": 0.01, "Hf": 0.71, "Gd": 0.02, "Ge": 0.06}, "threshold_shift_V": 0.112, "largest_force_left_eV_per_angstrom": 0.073, "dopants": {"Gd": {"effective_coordination_number": 5.62, "oxygen_bond_angstrom": 2.316, "share_of_its_oxygens_on_Si": 0.57, "share_of_its_oxygens_on_Hf": 0.21}, "Ge": {"effective_coordination_number": 3.86, "oxygen_bond_angstrom": 1.759, "share_of_its_oxygens_on_Si": 0.16, "share_of_its_oxygens_on_Hf": 0.53}}, "Si_O_Si_bridges": 45, "oxygens_on_one_Si": 6, "O_O_bonds": 0}, "structure_from_the_learned_potentials": {"cell_angstrom": [10.5, 10.5, 29.0], "elements": "O O O Si O O Si O O Si Si Si O O Si Si O Si O Si O Si Si Si O O Si O Si O O O Si Si O O Si O O Si O O Si O O O O O O O O O O Si O Si Si O O Si O O O O O O O O Si O O O O Hf Hf O O O O O O O O Hf Hf O O Hf O O O Hf O O O O Hf Hf O O O O Hf O Hf O O O Hf O Hf Hf O O O O O Hf Hf Hf O O O Hf Hf O O Hf O Hf O O O Hf O Hf O O O O Hf O Hf O O O O Gd O O O Ge Ge Gd O O O Ge O O Ge O O Ge O Ge O", "tags": "01101111001111000100001000001101110101111011110100001100111001111000101021211221222121121211111111222211122221221211122112212211122222112112221111111111111111111111111", "positions_angstrom": [[9.99, 1.163, 5.265], [6.843, 1.348, 10.708], [4.49, 9.168, 12.995], [6.334, 0.602, 7.055], [10.21, 8.248, 9.21], [7.6, 5.546, 12.558], [7.068, 2.823, 11.227], [0.404, 9.671, 11.08], [8.33, 4.993, 7.758], [7.31, 4.896, 9.022], [0.372, 2.666, 9.296], [4.261, 8.917, 9.621], [8.247, 9.691, 10.439], [0.686, 4.303, 9.722], [10.016, 8.405, 7.646], [2.273, 7.023, 6.875], [2.165, 5.665, 5.977], [7.595, 6.71, 11.472], [5.89, 4.426, 8.341], [10.462, 2.546, 6.054], [2.137, 4.033, 8.046], [7.879, 7.685, 5.832], [3.023, 5.359, 12.221], [8.198, 4.75, 6.141], [9.816, 9.944, 7.145], [5.176, 10.099, 6.503], [4.969, 8.501, 6.725], [7.59, 0.715, 6.036], [4.738, 3.073, 13.042], [7.251, 6.237, 9.924], [8.616, 7.689, 7.269], [10.011, 3.992, 13.141], [9.761, 2.634, 12.181], [9.566, 8.78, 10.593], [2.608, 6.528, 8.4], [5.669, 3.407, 11.759], [9.007, 10.452, 5.82], [8.107, 2.708, 12.496], [2.959, 5.227, 10.591], [6.887, 10.435, 10.007], [2.51, 0.121, 11.994], [3.49, 7.952, 6.28], [4.795, 7.788, 12.154], [9.06, 7.459, 11.38], [9.786, 2.506, 10.526], [4.527, 1.451, 13.074], [8.546, 9.016, 5.068], [7.656, 3.722, 10.047], [6.987, 0.029, 8.42], [0.841, 7.789, 6.924], [8.214, 6.169, 5.298], [1.482, 3.083, 5.693], [3.981, 7.815, 10.751], [3.687, 0.075, 13.142], [6.249, 7.796, 5.987], [5.566, 3.624, 6.942], [2.08, 5.132, 9.242], [6.389, 7.732, 11.912], [1.421, 1.428, 9.756], [2.477, 4.132, 6.462], [10.492, 2.224, 7.637], [5.5, 3.667, 14.341], [5.4, 9.861, 10.297], [2.822, 9.74, 9.514], [3.346, 3.876, 12.814], [5.664, 2.043, 7.255], [4.088, 3.887, 6.314], [4.992, 8.235, 8.314], [1.764, 0.026, 10.52], [6.736, 4.058, 5.894], [1.557, 5.82, 12.744], [9.41, 3.754, 5.711], [3.637, 0.376, 21.918], [6.25, 0.313, 19.609], [2.224, 5.633, 22.403], [8.903, 4.16, 18.436], [7.212, 0.174, 14.979], [8.845, 2.134, 23.883], [8.847, 9.13, 23.884], [10.37, 6.409, 19.803], [1.109, 0.383, 22.118], [6.36, 3.884, 22.118], [0.787, 9.134, 23.93], [4.08, 7.43, 19.709], [10.141, 0.382, 23.51], [1.48, 4.63, 15.362], [9.113, 0.548, 17.928], [2.225, 9.132, 22.403], [5.566, 4.082, 18.495], [8.846, 5.634, 23.885], [7.627, 1.672, 20.225], [10.261, 4.188, 19.783], [7.506, 9.268, 20.297], [2.757, 7.104, 18.236], [7.533, 5.825, 20.305], [4.056, 5.7, 16.184], [0.966, 7.898, 18.871], [5.134, 3.813, 16.467], [8.888, 7.377, 21.926], [3.595, 9.13, 23.876], [8.889, 0.378, 21.927], [0.787, 2.134, 23.931], [2.199, 5.296, 17.101], [2.3, 8.937, 20.166], [8.608, 7.566, 19.827], [6.361, 0.385, 22.118], [3.636, 3.88, 21.92], [1.108, 3.883, 22.115], [4.888, 7.383, 23.505], [1.517, 4.42, 18.864], [7.477, 9.134, 22.411], [2.223, 2.134, 22.403], [4.739, 9.467, 19.803], [6.035, 2.133, 23.931], [3.611, 5.534, 20.146], [2.453, 2.139, 20.295], [10.408, 2.226, 20.052], [4.888, 0.382, 23.503], [10.141, 3.882, 23.509], [9.377, 0.631, 19.899], [4.766, 1.67, 19.524], [1.11, 7.382, 22.117], [6.362, 7.384, 22.12], [3.686, 3.627, 19.503], [4.888, 3.882, 23.504], [6.035, 5.632, 23.932], [8.186, 7.012, 18.021], [5.389, 7.212, 16.411], [0.507, 6.59, 17.122], [7.475, 2.134, 22.41], [3.594, 2.131, 23.874], [3.596, 5.634, 23.875], [0.788, 5.632, 23.93], [10.141, 7.382, 23.509], [6.507, 0.051, 17.706], [7.273, 5.25, 18.36], [3.638, 7.378, 21.918], [7.01, 2.741, 16.318], [9.089, 8.7, 16.072], [8.886, 3.881, 21.927], [7.476, 5.634, 22.412], [6.035, 9.135, 23.931], [3.18, 0.355, 19.657], [10.472, 0.63, 15.415], [0.152, 1.49, 12.735], [10.059, 9.115, 19.785], [5.547, 7.018, 18.395], [0.468, 10.072, 13.623], [8.934, 9.236, 13.395], [6.622, 5.329, 16.292], [0.774, 9.176, 17.383], [0.559, 5.122, 13.992], [3.664, 10.498, 16.214], [7.736, 4.483, 14.316], [2.87, 0.054, 14.58], [4.409, 8.934, 16.269], [9.666, 6.014, 14.748], [6.566, 1.068, 16.314], [3.347, 3.565, 17.448], [4.165, 6.408, 12.773], [10.05, 10.223, 16.761], [0.985, 8.119, 14.628], [2.849, 0.335, 17.703], [7.856, 9.062, 14.692], [6.723, 7.79, 14.991], [10.381, 7.416, 15.706], [4.792, 1.403, 16.063]]}, "structure_after_r2SCAN": {"cell_angstrom": [10.5, 10.5, 29.0], "elements": "O O O Si O O Si O O Si Si Si O O Si Si O Si O Si O Si Si Si O O Si O Si O O O Si Si O O Si O O Si O O Si O O O O O O O O O O Si O Si Si O O Si O O O O O O O O Si O O O O Hf Hf O O O O O O O O Hf Hf O O Hf O O O Hf O O O O Hf Hf O O O O Hf O Hf O O O Hf O Hf Hf O O O O O Hf Hf Hf O O O Hf Hf O O Hf O Hf O O O Hf O Hf O O O O Hf O Hf O O O O Gd O O O Ge Ge Gd O O O Ge O O Ge O O Ge O Ge O", "tags": "01101111001111000100001000001101110101111011110100001100111001111000101021211221222121121211111111222211122221221211122112212211122222112112221111111111111111111111111", "positions_angstrom": [[9.99, 1.163, 5.265], [6.959, 1.305, 10.697], [4.605, 9.083, 12.966], [6.334, 0.602, 7.055], [10.243, 8.234, 9.195], [7.725, 5.442, 12.488], [7.193, 2.789, 11.182], [0.492, 9.622, 11.033], [8.33, 4.993, 7.758], [7.31, 4.896, 9.022], [0.438, 2.644, 9.276], [4.314, 8.892, 9.641], [8.294, 9.619, 10.418], [0.761, 4.269, 9.77], [10.016, 8.405, 7.646], [2.273, 7.023, 6.875], [2.165, 5.665, 5.977], [7.683, 6.64, 11.45], [5.89, 4.426, 8.341], [10.462, 2.546, 6.054], [2.137, 4.033, 8.046], [7.879, 7.685, 5.832], [3.176, 5.255, 12.164], [8.198, 4.75, 6.141], [9.816, 9.944, 7.145], [5.176, 10.099, 6.503], [4.969, 8.501, 6.725], [7.59, 0.715, 6.036], [4.886, 2.983, 12.979], [7.233, 6.224, 9.917], [8.616, 7.689, 7.269], [10.178, 3.863, 13.111], [9.876, 2.531, 12.136], [9.626, 8.732, 10.605], [2.608, 6.528, 8.4], [5.785, 3.366, 11.691], [9.007, 10.452, 5.82], [8.229, 2.651, 12.456], [3.109, 5.152, 10.532], [6.948, 10.392, 10.006], [2.621, 0.05, 11.96], [3.49, 7.952, 6.28], [4.909, 7.705, 12.138], [9.151, 7.351, 11.304], [9.844, 2.441, 10.483], [4.674, 1.363, 12.981], [8.546, 9.016, 5.068], [7.737, 3.698, 9.989], [6.987, 0.029, 8.42], [0.841, 7.789, 6.924], [8.214, 6.169, 5.298], [1.482, 3.083, 5.693], [4.072, 7.758, 10.747], [3.828, 0.0, 13.084], [6.249, 7.796, 5.987], [5.566, 3.624, 6.942], [2.132, 5.12, 9.252], [6.508, 7.676, 11.933], [1.504, 1.408, 9.722], [2.477, 4.132, 6.462], [10.492, 2.224, 7.637], [5.671, 3.527, 14.278], [5.462, 9.823, 10.323], [2.886, 9.704, 9.5], [3.488, 3.773, 12.759], [5.664, 2.043, 7.255], [4.088, 3.887, 6.314], [4.992, 8.235, 8.314], [1.832, 0.002, 10.494], [6.736, 4.058, 5.894], [1.698, 5.688, 12.66], [9.41, 3.754, 5.711], [4.077, 0.127, 21.765], [6.684, 0.062, 19.428], [2.664, 5.384, 22.25], [9.269, 3.958, 18.29], [7.388, -0.053, 14.763], [9.285, 1.885, 23.73], [9.287, 8.881, 23.731], [10.788, 6.215, 19.64], [1.549, 0.134, 21.965], [6.8, 3.636, 21.965], [1.227, 8.885, 23.777], [4.432, 7.203, 19.584], [10.581, 0.134, 23.357], [1.747, 4.429, 15.266], [9.418, 0.33, 17.862], [2.665, 8.884, 22.25], [5.909, 3.876, 18.402], [9.286, 5.386, 23.732], [8.04, 1.416, 20.099], [10.609, 3.968, 19.652], [7.947, 9.036, 20.148], [3.122, 6.862, 18.108], [7.972, 5.58, 20.169], [4.354, 5.474, 16.081], [1.354, 7.699, 18.71], [5.435, 3.613, 16.375], [9.328, 7.128, 21.772], [4.035, 8.882, 23.723], [9.329, 0.13, 21.774], [1.226, 1.885, 23.778], [2.512, 5.061, 16.998], [2.73, 8.688, 20.017], [9.027, 7.329, 19.69], [6.801, 0.136, 21.964], [4.075, 3.631, 21.767], [1.547, 3.634, 21.962], [5.328, 7.134, 23.352], [1.862, 4.181, 18.748], [7.916, 8.885, 22.258], [2.663, 1.885, 22.249], [5.176, 9.219, 19.652], [6.474, 1.884, 23.778], [3.92, 5.309, 20.031], [2.882, 1.887, 20.163], [10.808, 2.02, 19.915], [5.328, 0.133, 23.35], [10.581, 3.634, 23.356], [9.804, 0.408, 19.791], [5.193, 1.408, 19.363], [1.55, 7.133, 21.964], [6.802, 7.136, 21.966], [4.06, 3.404, 19.384], [5.328, 3.634, 23.351], [6.475, 5.384, 23.779], [8.548, 6.787, 17.901], [5.663, 6.987, 16.31], [0.862, 6.373, 17.02], [7.915, 1.885, 22.256], [4.033, 1.882, 23.72], [4.035, 5.385, 23.722], [1.228, 5.383, 23.776], [10.58, 7.133, 23.356], [6.858, -0.17, 17.513], [7.632, 5.037, 18.237], [4.077, 7.13, 21.765], [7.295, 2.54, 16.14], [9.321, 8.543, 15.914], [9.326, 3.632, 21.774], [7.916, 5.385, 22.258], [6.475, 8.886, 23.778], [3.63, 0.114, 19.554], [10.669, 0.512, 15.326], [0.266, 1.37, 12.647], [10.487, 8.902, 19.629], [5.89, 6.777, 18.277], [0.695, 9.928, 13.538], [9.16, 9.077, 13.224], [6.912, 5.14, 16.225], [1.01, 8.888, 17.142], [0.772, 4.969, 13.947], [3.937, 10.283, 16.122], [7.995, 4.384, 14.275], [3.06, -0.052, 14.543], [4.688, 8.713, 16.151], [9.914, 5.876, 14.731], [6.836, 0.863, 16.125], [3.685, 3.341, 17.346], [4.304, 6.307, 12.733], [10.289, 10.03, 16.635], [1.246, 7.933, 14.494], [3.141, 0.066, 17.636], [8.084, 8.845, 14.524], [6.982, 7.55, 14.872], [10.695, 7.286, 15.665], [5.06, 1.192, 15.959]]}, "run_times": ["melt and quench of 2 cells with the learned potential PET-MAD, 64 runs (167 atoms): 2,115 to 6,260 s each on 4 vCPUs (AMD EPYC, Intel Xeon).", "r²SCAN relaxation in VASP, 127 runs (167 atoms): 898 to 16,058 s each on 16 vCPUs (AMD EPYC, Intel Xeon).", "HSE06 single point in VASP, 4 runs (167 atoms): 1,691 to 2,529 s each on 16 vCPUs (AMD EPYC).", "r²SCAN relaxation in VASP, with no result as it passed its time limit: 24,004 s on 16 vCPUs (AMD EPYC)."]}